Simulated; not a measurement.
{"formula": "C12H11CuIN3O", "space_group": "P-1", "property": "relaxed structure and formation energy", "method": {"name": "r²SCAN+rVV10", "program": "dft", "known_error": "On molecular and organic crystals with hydrogen in our tests, none with a Hubbard U, it put 14 formation energies 0.1 eV per atom below their measured enthalpies, and made volumes 5% too small, on average. Its competing phases and elements may have used any of our builds. Put on one zero, their energies agreed within 0.13 meV per atom in nine of ten, but about one magnetic run in fifty ended in another state."}, "notes": ["The values with spin–orbit coupling rest on a further run, with no atom moved. All the others leave it out.", "The hull is built from a list of measured and predicted phases of these elements, in the same method. Most of those were relaxed by a learned potential and then loosely by DFT, which in a few left the potential's cell as it was.", "In our tests the cohesive energies of 22 transition metals missed by 0.4 eV per atom on average, and a compound carries its elements' errors in proportion.", "The formation energy leaves out zero-point energy, which matters with so much hydrogen.", "An organic compound can lie far above the hull and still keep, since its bonds change only over high barriers.", "The groups are judged by their atoms' distances, and leave out bonds to metals.", "A label such as C1 counts that element's sites, in the structure's order.", "The formation energy is relative to fcc Cu, graphite, O₂ molecules, N₂ molecules, H₂ molecules and solid I₂.", "Our list of phases has no other structure of this formula, so none was compared.", "r²SCAN binds monovalent Cu in halides too weakly against divalent Cu and the metal, by 0.3 to 0.5 eV for each Cu atom in our tests against measurement. So it makes the real CuCl, CuBr and CuI unstable, and halides with less Cu too stable.", "r²SCAN+rVV10 puts Cu's and Ag's filled d levels too high, so such a compound's gap is typically 0.6 to 1.1 eV too narrow, and can close."], "values": {"formation_energy_eV_per_atom": -0.082, "energy_above_hull_meV_per_atom": 222, "cohesive_energy_eV_per_atom": 4.95, "band_gap_eV": 1.73, "gap_is_direct": true, "least_direct_gap_eV": 1.73, "density_g_per_cm3": 2.17, "volume_Å3_per_atom": 10.65, "magnetic_order": "none", "formation_energy_with_spin_orbit_eV_per_atom": -0.081, "band_gap_with_spin_orbit_eV": 1.71, "least_direct_gap_with_spin_orbit_eV": 1.71, "covalent_groups_of_non_metals_per_formula_unit": {"C12H11N3O": 1}, "dimensions_of_bonding": 1, "is_polar": false, "nearest_neighbours_Å": {"C–H": 1.08, "C–O": 1.22, "C–N": 1.34, "Cu–N": 2.03, "Cu–I": 2.64}, "neighbours": {"Cu": "2 N at 2.03 and 2.04 Å (109° apart), 1 Cu at 2.59 Å and 2 I at 2.64 and 2.65 Å [CuN₂I₂ tetrahedron, angles 104 to 121°]", "C1": "2 H at 1.09 Å (107° apart), 1 N at 1.45 Å and 1 C at 1.51 Å (N–C–C 115°)", "C2, C8 and C9": "1 H at 1.08 Å, 1 N at 1.34 Å and 1 C at 1.38 to 1.40 Å (N–C–C 122 to 123°)", "C3 and C4": "2 C at 1.39 to 1.51 Å and 1 N at 1.35 to 1.41 Å", "C5": "1 H at 1.10 Å, 1 O at 1.22 Å and 1 N at 1.36 Å (O–C–N 125°)", "C6, C7, C10, C11 and C12": "1 H at 1.08 Å and 2 C at 1.38 to 1.39 Å (C–C–C 118 to 120°)", "O": "1 C at 1.22 Å", "N1": "3 C (1 at 1.36, 1 at 1.41 and 1 at 1.45 Å)", "N2 and N3": "2 C at 1.34 to 1.35 Å (118 to 119° apart) and 1 Cu at 2.03 to 2.04 Å", "H1, H2, H3, H4, H5, H6, H7, H8, H9, H10 and H11": "1 C at 1.08 to 1.10 Å", "I": "2 Cu at 2.64 and 2.65 Å (59° apart)"}, "shortest_distances_of_other_pairs_Å": {"Cu–C": 2.91}, "lowest_mixture_of_other_formulas": [{"formula": "C", "share_of_atoms": 0.405}, {"formula": "NH4I", "space_group": "P4/nmm", "share_of_atoms": 0.207, "formation_energy_eV_per_atom": -0.499, "structure_is_from": "the Materials Project"}, {"formula": "NH3", "space_group": "P2_13", "share_of_atoms": 0.138, "formation_energy_eV_per_atom": -0.365, "structure_is_from": "the Materials Project"}, {"formula": "NH3·H2O", "space_group": "Pbca", "share_of_atoms": 0.121, "formation_energy_eV_per_atom": -0.675}, {"formula": "NH4CH2O2N", "space_group": "Ibam", "share_of_atoms": 0.095, "formation_energy_eV_per_atom": -0.731, "structure_is_from": "the Materials Project"}, {"formula": "Cu", "share_of_atoms": 0.035}], "energy_above_that_mixture_meV_per_atom": 222}, "structure": {"cell": {"a": 8.008, "b": 9.276, "c": 9.716, "alpha": 90.19, "beta": 73.58, "gamma": 64.43}, "sites": [["Cu", "2i", 0.079, 0.0336, 0.0867], ["C", "2i", 0.0149, 0.2328, 0.7567], ["C", "2i", 0.0451, 0.3513, 0.1592], ["C", "2i", 0.0934, 0.4789, 0.1603], ["C", "2i", 0.1286, 0.7963, 0.2967], ["C", "2i", 0.1257, 0.3962, 0.598], ["C", "2i", 0.2299, 0.6971, 0.3819], ["C", "2i", 0.2523, 0.471, 0.0488], ["C", "2i", 0.2513, 0.9756, 0.3213], ["C", "2i", 0.3083, 0.2092, 0.956], ["C", "2i", 0.3407, 0.7433, 0.4419], ["C", "2i", 0.3582, 0.335, 0.9446], ["C", "2i", 0.347, 0.8878, 0.4141], ["O", "2i", 0.2264, 0.2837, 0.4996], ["N", "2i", 0.0189, 0.3857, 0.731], ["N", "2i", 0.1529, 0.2176, 0.0616], ["N", "2i", 0.1467, 0.9303, 0.2606], ["H", "2i", 0.0121, 0.7771, 0.128], ["H", "2i", 0.0864, 0.6442, 0.7651], ["H", "2i", 0.1602, 0.1358, 0.7003], ["H", "2i", 0.1079, 0.5194, 0.5872], ["H", "2i", 0.2233, 0.584, 0.3986], ["H", "2i", 0.2932, 0.5685, 0.0416], ["H", "2i", 0.2596, 0.0858, 0.293], ["H", "2i", 0.3904, 0.0985, 0.8795], ["H", "2i", 0.4188, 0.67, 0.5109], ["H", "2i", 0.4279, 0.9304, 0.461], ["H", "2i", 0.4816, 0.326, 0.8563], ["I", "2i", 0.3038, 0.8214, 0.8492]], "relaxed_in": "r²SCAN+rVV10", "before_relaxation": {"source": "a measured one from the Crystallography Open Database", "space_group": "P-1", "cell": {"a": 7.967, "b": 9.408, "c": 9.615, "alpha": 89.66, "beta": 71.19, "gamma": 69.77}, "sites": [["Cu", "2i", 0.0678, 0.043, 0.0989], ["C", "2i", 0.0269, 0.2311, 0.7431], ["C", "2i", 0.0402, 0.3574, 0.1804], ["C", "2i", 0.0807, 0.4903, 0.1732], ["C", "2i", 0.1111, 0.8043, 0.3138], ["C", "2i", 0.1472, 0.4069, 0.5946], ["C", "2i", 0.1988, 0.7166, 0.4049], ["C", "2i", 0.2351, 0.4944, 0.0565], ["C", "2i", 0.2575, 0.9739, 0.3224], ["C", "2i", 0.2936, 0.2399, 0.9717], ["C", "2i", 0.3149, 0.7624, 0.4557], ["C", "2i", 0.3417, 0.3684, 0.9542], ["C", "2i", 0.3463, 0.8935, 0.4149], ["O", "2i", 0.2412, 0.2965, 0.5021], ["N", "2i", 0.0333, 0.3827, 0.7184], ["N", "2i", 0.1444, 0.2345, 0.0816], ["N", "2i", 0.1437, 0.932, 0.2691], ["H", "2i", 0.0081, 0.7772, 0.1516], ["H", "2i", 0.0644, 0.6457, 0.7423], ["H", "2i", 0.1531, 0.1555, 0.6949], ["H", "2i", 0.1551, 0.5024, 0.579], ["H", "2i", 0.1782, 0.6272, 0.4311], ["H", "2i", 0.2659, 0.5815, 0.0477], ["H", "2i", 0.2779, 0.0632, 0.2951], ["H", "2i", 0.369, 0.1536, 0.9035], ["H", "2i", 0.373, 0.7049, 0.5179], ["H", "2i", 0.4249, 0.9269, 0.4487], ["H", "2i", 0.445, 0.3692, 0.8742], ["I", "2i", 0.2992, 0.8506, 0.8548]]}}, "measured": ["Measured at 295 K: a = 7.967 Å, b = 9.408 Å, c = 9.615 Å, α = 89.66°, β = 71.19° and γ = 69.77° (Zhang et al., CrystEngComm, 2014; COD 7213766). The relaxed volume is 2.8% smaller. In the measured cell, the relaxed fractional coordinates put every atom but H within 0.30 Å of its measured place, and every H within 0.52 Å. A measured place of H is often rough, above all where it was found with X-rays, which hardly see H and put it too near the atom that it is bonded to."], "notes_on_the_results": {"notes": ["DFT reaches this structure both by itself and after a learned potential has taken the relaxation's first steps. No distortion of lower symmetry was looked for, except any that an order of spins or orbitals brings, so the crystal may be unstable against one.", "Through its 2 N and 2 I, Cu shares an edge with 1 Cu. That count leaves out C and O.", "The strongest bonds, judged by their lengths, form chains, and the shortest contact between those is H–H at 2.03 Å. Between atoms other than H it is C–C at 3.20 Å.", "No moments survive from a start with parallel spins.", "The band gap is direct, at the zone-boundary point k = (0, 0.5, −0.5). Here k is in the reciprocal axes of the conventional cell."]}, "run_times": {"relaxation_and_ground_state": ["The learned potential PET-MAD, first guess at the structure, which DFT may not use (58 atoms): 51 s on 4 vCPUs (AMD EPYC).", "r²SCAN+rVV10 single point, 3 runs (58 atoms): from 10 s (12 k-points) to 23 s (18 k-points, spin-polarised) on 16 vCPUs (AMD EPYC), summing to 53 s.", "r²SCAN+rVV10 relaxation, 5 runs (58 atoms): from 16 s (18 k-points, 2 steps) to 59 s (18 k-points, 18 steps) on 16 vCPUs (AMD EPYC), summing to 3.3 min.", "r²SCAN+rVV10 single point with band energies, 2 runs (58 atoms, 18 k-points): 19 s (bands at 22 k-points) and 65 s (bands at 95 k-points) on 16 vCPUs.", "r²SCAN+rVV10+SOC single point with band energies (58 atoms, 12 k-points, bands at 15 k-points): 35 s on 16 vCPUs (AMD EPYC).", "Together these used 1.7 vCPU-hours."]}}